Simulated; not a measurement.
{"material": "amorphous B₅₆Si₄₄ oxynitride with 6% N", "nominal_atomic_percent": {"B": 20.97, "N": 3.75, "O": 58.79, "Si": 16.48}, "how_its_cells_were_made": "The learned potential PET-MAD-S 1.6 cooled 6 melts of about 102 atoms (starting temperature 4000 to 4500 K) at 110 to 120 K/ps, with its pressure corrected to DFT's, to 45% of their starting temperature, and then to 300 K in a few ps. VASP, in r²SCAN+rVV10 without spin, then relaxed each glass's atoms and volume at 0 K. Springs kept the hot anions from pairing. So fast a quench leaves more disorder than a real glass has, and the composition may really crystallise or unmix.", "cell": "Number 4 of 6. One cell's values scatter about the glass's.", "atoms_in_the_cell": {"B": 21, "N": 3, "O": 59, "Si": 16}, "structure": {"method": "A learned potential's quench, last relaxed in r²SCAN+rVV10 by our DFT code.", "cubic_cell_side_angstrom": 11.112, "positions_angstrom": {"B": [[6.49, 2.51, 9.22], [8.33, 6.92, 9.32], [9.48, 8.51, 10.73], [3.61, 0.61, 6.33], [2.46, 2.05, 3.99], [9.77, 1.53, 10.85], [2.38, 2.03, 7.9], [6.01, 10.7, 2.6], [11.04, 9.2, 8.69], [10.55, 5.03, 2.13], [3.98, 4.89, 3.84], [10.44, 3.81, 0.13], [3.21, 7.31, 0.36], [4.78, 2.01, 4.74], [4.25, 2.36, 9.69], [3.47, 8.2, 2.56], [6.11, 3.86, 4.2], [7.87, 7.91, 7.11], [0.09, 2.22, 4.45], [0.61, 1.36, 9.42], [9.6, 9.23, 2.11]], "N": [[9.03, 9.29, 0.79], [4.65, 7.44, 2.98], [3.44, 9.39, 3.39]], "O": [[4.01, 1.4, 10.64], [8.69, 0.84, 0.14], [5.0, 8.62, 5.67], [6.18, 9.71, 3.54], [7.72, 6.76, 6.42], [4.15, 4.88, 2.45], [10.37, 2.78, 5.35], [9.39, 11.09, 5.59], [10.84, 1.12, 3.75], [1.43, 0.77, 10.32], [3.28, 10.05, 9.91], [9.17, 5.19, 2.1], [9.3, 10.26, 2.99], [6.21, 1.22, 8.83], [7.75, 6.71, 3.74], [0.54, 5.08, 5.82], [9.88, 7.55, 5.03], [8.95, 7.27, 10.48], [3.77, 8.27, 8.04], [6.89, 10.89, 1.6], [2.69, 7.96, 1.47], [2.71, 1.59, 6.64], [5.15, 4.77, 4.58], [7.08, 10.19, 10.2], [9.72, 4.1, 7.53], [7.74, 3.06, 9.07], [2.6, 7.5, 10.27], [1.34, 2.78, 4.25], [7.18, 4.13, 3.42], [10.24, 2.53, 0.55], [4.33, 6.55, 0.45], [5.85, 9.91, 7.87], [1.26, 8.97, 8.56], [0.03, 4.65, 0.96], [0.19, 5.17, 3.24], [10.38, 1.3, 9.64], [0.22, 9.7, 4.49], [9.11, 5.03, 5.17], [9.97, 4.24, 10.05], [3.49, 10.5, 6.88], [6.0, 2.56, 4.64], [10.4, 9.63, 7.57], [8.07, 9.05, 6.4], [5.4, 3.14, 9.74], [8.08, 5.64, 8.97], [4.64, 0.85, 5.46], [6.57, 5.87, 1.6], [2.78, 5.2, 4.4], [2.75, 10.91, 1.21], [3.69, 2.63, 4.17], [2.39, 0.77, 3.59], [1.23, 7.24, 4.28], [10.4, 9.06, 9.89], [4.88, 0.4, 2.63], [1.07, 1.95, 8.28], [7.96, 7.95, 8.48], [8.26, 11.09, 7.99], [10.45, 8.21, 2.52], [3.36, 2.57, 8.67]], "Si": [[9.06, 10.24, 6.9], [10.2, 10.83, 4.22], [5.0, 6.16, 1.88], [4.57, 9.31, 7.08], [8.86, 4.22, 8.89], [2.88, 0.23, 10.79], [6.84, 10.85, 8.73], [8.62, 6.55, 5.09], [3.35, 10.93, 2.71], [1.22, 5.61, 4.43], [7.92, 10.57, 0.43], [2.71, 8.69, 9.2], [4.95, 8.77, 4.05], [7.71, 5.47, 2.68], [11.03, 8.16, 4.07], [10.25, 4.25, 6.01]]}}, "density": {"method": "The volume that VASP's r²SCAN+rVV10 gave after the learned potential's quench.", "known_error": "It was 4% from the measured density (root mean square) in 45 oxide glasses and dense films.", "g_per_cm3": 2.01}, "thermal_conductivity": {"method": "Calculated by the harmonic theory of Allen and Feldman, in r²SCAN+rVV10 without spin, by our plane-wave PAW DFT code. That relaxed the cell's atoms again at its volume, to 0.003 eV/Å, and found its force constants by perturbation theory, at 500 eV and Γ. They were interpolated to 4×4×4 wavevectors, with the long-ranged forces of the Born charges. A mode's diffusivity sums its couplings to the others by the heat flux, and we gave that sum's delta function a Gaussian's standard deviation of 1.9 meV, which is four spacings of the lower half of the modes. The modes have Bose–Einstein statistics, and the structure is frozen at every temperature. Anharmonicity, the long free paths of sound waves, any electrons' heat and a film's interfaces are left out.", "known_error": "It usually reads low, and it failed its check on films. For about 55 bulk oxide glasses at room temperature, it gave a median 0.8 of the measured value, and 0.65 to 1.1 for eight in ten. About a quarter of those were measured as diffusivities, which we multiplied by our own heat capacities. For 19 oxide and nitride films the median was 0.8 too, but that range was 0.5 to 1.6, and it predicted the changes between one laboratory's films no better than assuming none. In–Zn and In–Ga–Zn oxides read 0.45 to 0.75, and no oxide of Hf or Zr could be checked. Other temperatures are nearly unchecked, and the cold values can be much lower still, as Si₃N₄'s was at 100 K.", "cautions": ["Some of these results are doubtful; see the notes after them."], "at_300_k_w_per_m_k": 0.657, "along_x_y_and_z_at_300_k_w_per_m_k": [0.655, 0.539, 0.776], "by_temperature_w_per_m_k": {"100 K": 0.314, "150 K": 0.435, "200 K": 0.527, "250 K": 0.599, "300 K": 0.657, "400 K": 0.745, "500 K": 0.808, "600 K": 0.853}, "notes_on_the_results": {"cautions": ["In this cell, some interpolated modes away from Γ are imaginary, and are left out."]}}, "dielectric_response": {"method": "Perturbation theory in r²SCAN+rVV10 by our DFT code, on a shifted 2×2×2 mesh, with the ions' part from the harmonic modes at Γ. One soft mode can dominate that part in a cell.", "known_error": "These weren't themselves checked against measurements. In 356 oxide cells both constants were a median 2% above those of a method in VASP, whose static constant erred by about 25% against measured oxides. That one was 1.6 to 1.8 times too high for five of nine films with much La or Zr, and only 0.4 to 0.6 of the four highest measured constants, those of Nb₂O₅, SrTa₂O₆, LaLuO₃ and a bismuth borate.", "electronic_dielectric_constant": 2.16, "static_dielectric_constant": 3.6, "mean_born_charges_e": {"B": 2.19, "N": -1.8, "O": -1.56, "Si": 3.22}}, "run_times": ["r²SCAN+rVV10 relaxation, perturbation theory with a field and Allen–Feldman sums in our DFT code (99 atoms): 419 s on 16 vCPUs (AMD EPYC)."]}